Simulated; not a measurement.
{"formula": "NbCo", "space_group": "Pnma", "property": "electric field gradients and quadrupole couplings", "method": {"name": "r²SCAN", "program": "dft", "known_error": "In our tests on 74 crystals, none a known magnet or with a U, 83 quadrupole couplings lay typically 10% from the measured ones, but small ones can be far off, and in four salts with nearly degenerate d orbitals Fe's Mössbauer splittings were mostly 1.6 to 3 times too large."}, "notes": ["The gradients are for atoms at rest. Vzz is the tensor's principal value of largest size. A coupling is the size of eQVzz/h, for the isotope's tabulated quadrupole moment Q (Stone, IAEA, INDC(NDS)-0833, 2021).", "The gradients are those of the magnetic state, whose order, uneven filling of the orbitals or slight distortion can give a site a gradient or an asymmetry that the structure's symmetry forbids. Where it makes a site's atoms differ, the largest is given. An NQR line leaves out the hyperfine field of that order, which would split it.", "The remaining notes are on the crystal's structure and ground state.", "r²SCAN puts the magnetic metals Cr, Fe and Co too low in energy beside many of their compounds, so one that has been made can seem unstable, most of all where that element is among its competing phases.", "r²SCAN can give a metal moments that are too large, or that the real one lacks, and can choose the wrong order."], "caution": "Some of these results are doubtful; see the notes after them.", "structure": {"cell": {"a": 5.354, "b": 4.16, "c": 5.15}, "sites": [["Nb", "4c", 0.1613, 0.25, 0.1274], ["Co", "4c", 0.0637, 0.25, 0.643]], "relaxed_in": "r²SCAN", "starting_structure": "a calculated one from the Alexandria database"}, "values": {"sites": {"Nb": {"Vzz_1e21_V_per_m2": -5.14, "asymmetry": 0.36, "Vzz_axis": "at 46° to its shortest bond (to Co)", "isotope": "93Nb", "quadrupole_coupling_size_MHz": 39.8, "highest_NQR_line_MHz": 6.56}, "Co": {"Vzz_1e21_V_per_m2": 3.88, "asymmetry": 0.41, "isotope": "59Co", "quadrupole_coupling_size_MHz": 39.4, "highest_NQR_line_MHz": 8.31}}}, "ground_state": {"method": "r²SCAN", "program": "dft", "energy_above_hull_meV_per_atom": 70, "magnetic_order": "antiferromagnetic"}, "notes_on_the_results": {"notes": ["By Löwdin's projections, Nb's d orbitals hold 4.43 electrons, and dxy + dx²−y² − (dxz + dyz)/2 − dz² is −0.08, with z along the axis of Vzz. These counts move charge from anions to cations, so they compare only between sites with like neighbours, and to about 0.03 electron. A positive imbalance makes Vzz more positive, but uneven p orbitals, which aren't counted, often outweigh it.", "At Co, a coarser mesh of k-points may change the gradient by up to a quarter, or by 0.04 × 10²¹ V/m² where it is small.", "The remaining notes are on the crystal's structure and ground state.", "The crystal lies 70 meV per atom above another structure of this formula, one built by analogy with a form of NbRh, in space group Pm-3m."]}, "run_times": {"this_property": ["r²SCAN single point with electric field gradients, 2 runs (8 atoms, spin-polarised): 2.8 min (1,584 k-points) and 5.3 min (3,388 k-points) on 16 vCPUs (Intel Xeon).", "r²SCAN single point (8 atoms, 756 k-points, spin-polarised): 99 s on 16 vCPUs (Intel Xeon).", "Together these used 2.6 vCPU-hours."]}}